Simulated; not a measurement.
{"formula": "MgBi2", "space_group": "Cmcm", "property": "one free layer's structure and bands, and the energy to peel it off the crystal", "method": {"name": "r²SCAN+rVV10", "program": "dft", "known_error": "In our tests its exfoliation energies lay within the wide scatter of measurements for three crystals and 35% under the one measurement for a fourth, and of gapless layers only graphene has been compared, whose work function it put 0.3 eV too low."}, "notes": ["Energies are for each Å² that the layer has in the crystal.", "The layer's values leave out spin–orbit coupling.", "The layer was relaxed with about 14 Å of vacuum between its images, keeping its symmetry, and wasn't tested for distortions or unstable vibrations. Its cell is converged to about 0.3% by its stress, with any steps made between relaxations in fixed cells.", "The space group and the ground state are the bulk crystal's, as are the sizes of the errors in the later notes, though their warnings about the method hold for the layer too."], "caution": "Some of these results are doubtful; see the notes after them.", "values": {"exfoliation_energy_meV_per_Å2": 32.2, "exfoliation_energy_meV_per_atom": 158, "layer_band_gap_eV": 0.0, "layer_states_at_fermi_level_per_eV_per_atom": 0.4, "layer_work_function_eV": 3.55, "layer_magnetic_order": "none", "layer_thickness_between_outermost_nuclei_Å": 2.98, "layer_strain_when_freed_percent": {"least": 1.5, "greatest": 1.7}, "layer_spacing_in_the_crystal_Å": 5.96, "shortest_contact_between_layers_Å": 3.93}, "structure": {"free_layer": {"layer_group_in_its_standard_setting": "pmam", "cell": {"a": 5.497, "b": 5.519, "gamma": 90.0}, "columns": ["element", "x", "y", "height_Å"], "atoms": [["Mg", 0.25, 0.8065, 0.0], ["Mg", 0.75, 0.1935, 0.0], ["Bi", 0.25, 0.3035, -1.488], ["Bi", 0.75, 0.6965, -1.488], ["Bi", 0.25, 0.3035, 1.488], ["Bi", 0.75, 0.6965, 1.488]], "relaxed_in": "r²SCAN+rVV10"}, "bulk_crystal": {"cell": {"a": 11.926, "b": 5.429, "c": 5.415}, "sites": [["Mg", "4c", 0, 0.1969, 0.25], ["Bi", "8g", 0.1306, 0.7016, 0.25]], "relaxed_in": "r²SCAN+rVV10", "starting_structure": "a calculated one from the Alexandria database"}}, "ground_state": {"method": "r²SCAN+rVV10", "program": "dft", "energy_above_hull_meV_per_atom": 133, "magnetic_order": "none"}, "notes_on_the_results": {"notes": ["The shortest contact between the crystal's layers is Bi–Bi, which may be partly a chemical bond, unlike those in the van der Waals crystals of our tests.", "The remaining notes are on the crystal's structure and ground state.", "Another structure of this formula, one from the Materials Project in space group C2/m, lies 23 meV per atom below the crystal."]}, "run_times": {"this_property": ["r²SCAN+rVV10 single point, 5 runs (6 atoms, 1,100 k-points): 10 to 21 s each on 16 vCPUs, summing to 81 s.", "r²SCAN+rVV10 single point, 2 runs (6 atoms, 100 k-points, cell with vacuum): 20 to 30 s each on 4 vCPUs.", "r²SCAN+rVV10 relaxation in a fixed cell, 5 runs (6 atoms, 100 k-points, cell with vacuum): from 12 s (3 steps) to 20 s (6 steps) on 16 vCPUs (AMD EPYC), summing to 79 s.", "r²SCAN+rVV10 single point with band energies (6 atoms, 100 k-points, bands at 118 k-points, cell with vacuum): 28 s on 16 vCPUs (Intel Xeon).", "Together these used 53 vCPU-minutes."]}}